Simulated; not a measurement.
{"formula": "BeCdSn2P4", "space_group": "I-4", "property": "refractive index and optical absorption", "method": {"name": "r²SCAN by independent particles, moved to HSE06's gap, without excitons, local fields, phonons or spin–orbit coupling", "program": "dft", "known_error": "In our tests on 54 crystals with direct gaps over 1.2 eV, it missed the refractive index measured below the gap by 3% on average, while Abbe numbers were about a quarter too high, and absorption near the edge was often only half the measured."}, "notes": ["The onsets share the error of HSE06's gap. In our tests on 150 semiconductors to which it gave 1 to 4 eV, HSE06 missed the measured gap by 0.3 eV on average, and was up to about 1 eV too narrow in ionic ones.", "The remaining notes are on the crystal's structure and ground state.", "The gap in r²SCAN is typically 20 to 30% too narrow, by our tests."], "caution": "Some of these results are doubtful; see the notes after them.", "structure": {"cell": {"a": 5.638, "c": 11.346}, "sites": [["Be", "2a", 0, 0, 0], ["Cd", "2c", 0, 0.5, 0.25], ["Sn", "2b", 0, 0, 0.5], ["Sn", "2d", 0, 0.5, 0.75], ["P", "8g", 0.2232, 0.2278, 0.8858]], "relaxed_in": "r²SCAN", "starting_structure": "a calculated one from the Open Quantum Materials Database"}, "values": {"refractive_index_at_long_wavelengths": 3.13, "electronic_permittivity": 9.78, "refractive_index_at_589_nm": 3.64, "refractive_index_at_589_nm_by_polarisation": {"across c": 3.63, "along c": 3.67}, "birefringence_at_long_wavelengths": 0.015, "birefringence_at_589_nm": 0.043, "abbe_number": null, "onset_of_direct_absorption_at_1_per_μm_eV": 1.67, "onset_above_band_gap_eV": 0.08, "onset_of_direct_absorption_at_10_per_μm_eV": 2.46, "direct_absorption_at_589_nm_per_μm": 4.3, "efficiency_of_an_ideal_solar_cell_0.5_μm_thick_by_direct_absorption_percent": 27.3}, "ground_state": {"method": "r²SCAN", "program": "dft", "energy_above_hull_meV_per_atom": 28, "magnetic_order": "none"}, "notes_on_the_results": {"notes": ["Every transition is moved up by 0.40 eV, which makes the least direct gap 1.59 eV, as in HSE06. That is also its band gap.", "The transition across r²SCAN's least direct gap, at Γ, is allowed: its Kane energy 2|p|²/m is 4.75 eV, as a mean over polarisations (7.1 across c and 0.00 along c). That is summed over the 2 transitions within about 0.03 eV of the lowest.", "Some polarisation reaches 1 per μm at 1.63 eV, and at 1.83 eV all of them do, a spread of 0.20 eV. By axis, it is first reached at 1.63 eV across c and 1.83 eV along c.", "Up to 9 eV, the mean ε₂, smoothed, has peaks of 18 at 4.3 eV and 17 at 5.1 eV.", "Light of 589 nm lies above the direct gap, so the index there is the real part of a complex one, which we haven't tested and which can change fast with the wavelength. The mean index rises by 0.3841 from 656 to 486 nm, for an Abbe number of 6.9, which doesn't count, since the crystal absorbs at or near those wavelengths.", "Sunlight (AM1.5G) offers 26.0 mA/cm² above the band gap of 1.59 eV, of which a film 500 nm thick on a mirror, with no reflection at its front, absorbs 23.1. With only the radiative loss of a perfect absorber with that gap, a film's efficiency would be 27.3%."]}, "run_times": {"this_property": ["HSE06 single point with band energies (8 atoms, 75 k-points, bands at 3 k-points): 54 s on 16 vCPUs (Intel Xeon).", "r²SCAN single point with independent-particle optics, 2 runs (8 atoms, 5×5×5 k-mesh): 12 s (1 k-point for the optics, 13 empty bands) and 81 s (35 empty bands) on 4 vCPUs (AMD EPYC).", "Together these used 21 vCPU-minutes."]}}